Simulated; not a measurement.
{"formula": "Na2SO4·8H2O", "space_group": "P-1", "property": "orbital make-up of the electronic states", "method": {"name": "r²SCAN+rVV10, with Löwdin's projections of the states", "program": "our DFT code", "known_error": "In our tests on 61 crystals, our DFT code and VASP agreed within 0.05 eV on a centre and 1 point on a share nine times in ten, but another choice of orbitals often changes a share by 10 to 60% of itself, and typically moves a centre by 0.1 eV, or by 0.3 for an early metal's d and 0.7 for a metal's p."}, "notes": ["Our DFT code projects the states on free atoms' orbitals, made orthogonal by Löwdin's method, and our own script averages over energy, so counts and shares are approximate.", "A shell's centre is the mean energy of the middle 80% of its filled states, over all its element's atoms, and its marks are the means around their 10% and 90% points. Its count includes its share of the bonds, so a formally empty shell has one too.", "What a shell has below the lowest energy that is counted, as in the 2s bands of N, O and F, is left out, so its count can be short.", "Energies are from the valence-band top, and states are counted down to −12 eV. A shell may have gaps between its marks, so its centre is a mean and needn't be a level. Weight in a distant band can pull a mark far out, and the centre too.", "The shares of the highest filled and the lowest empty state are means over any states that are degenerate with them. Those within 0.3 eV can differ, since a flatter band nearby can outweigh that state.", "The remaining notes are on the crystal's structure and ground state.", "The gap in r²SCAN+rVV10 is typically 20 to 30% too narrow, by our tests."], "caution": "Some of these results are doubtful; see the notes after them.", "structure": {"cell": {"a": 7.857, "b": 8.042, "c": 8.196, "alpha": 85.75, "beta": 85.96, "gamma": 88.37}, "sites": [["Na", "1a", 0, 0, 0], ["Na", "1f", 0.5, 0, 0.5], ["Na", "2i", 0.1353, 0.5915, 0.8183], ["H", "2i", 0.0567, 0.6631, 0.508], ["H", "2i", 0.1132, 0.4024, 0.4046], ["H", "2i", 0.1252, 0.2526, 0.7129], ["H", "2i", 0.1369, 0.1176, 0.456], ["H", "2i", 0.1661, 0.9219, 0.6911], ["H", "2i", 0.1681, 0.9443, 0.391], ["H", "2i", 0.2034, 0.3094, 0.1012], ["H", "2i", 0.2502, 0.2409, 0.9345], ["H", "2i", 0.3021, 0.9147, 0.8178], ["H", "2i", 0.3084, 0.3097, 0.6407], ["H", "2i", 0.4003, 0.0918, 0.1501], ["H", "2i", 0.4178, 0.6605, 0.454], ["H", "2i", 0.4419, 0.6507, 0.9153], ["H", "2i", 0.4643, 0.9092, 0.1698], ["H", "2i", 0.4896, 0.3307, 0.3867], ["H", "2i", 0.4935, 0.4835, 0.8376], ["S", "2i", 0.2124, 0.6688, 0.204], ["O", "2i", 0.0323, 0.3116, 0.4069], ["O", "2i", 0.1075, 0.8236, 0.2147], ["O", "2i", 0.1322, 0.5499, 0.1059], ["O", "2i", 0.1837, 0.8838, 0.805], ["O", "2i", 0.1962, 0.0104, 0.48], ["O", "2i", 0.2199, 0.3226, 0.7305], ["O", "2i", 0.2286, 0.5909, 0.374], ["O", "2i", 0.2284, 0.2048, 0.0512], ["O", "2i", 0.3866, 0.7077, 0.1301], ["O", "2i", 0.4413, 0.5938, 0.8144], ["O", "2i", 0.4843, 0.2895, 0.5027], ["O", "2i", 0.4884, 0.0206, 0.2009]], "relaxed_in": "r²SCAN+rVV10", "starting_structure": "a calculated one from the Materials Project"}, "values": {"filled_shells": {"H 1s": {"electrons_per_atom": 0.4, "centre_eV": -6.12, "lower_mark_eV": -7.0, "upper_mark_eV": -3.4}, "S 3p": {"electrons_per_atom": 1.2, "centre_eV": -5.56, "lower_mark_eV": -6.7, "upper_mark_eV": -3.7}, "O 2p": {"electrons_per_atom": 5.0, "centre_eV": -2.75, "lower_mark_eV": -6.6, "upper_mark_eV": -0.3}}, "shares_within_0.3_eV_of_the_valence_band_top_percent": {"O 2p": 99, "the rest": 1}, "shares_within_0.3_eV_of_the_conduction_band_bottom_percent": {"H 1s": 33, "O 2p": 3, "the rest": 64}, "shares_of_the_highest_filled_state_percent": {"O 2p": 99, "the rest": 1}, "shares_of_the_lowest_empty_state_percent": {"H 1s": 32, "O 2p": 2, "the rest": 66}}, "ground_state": {"method": "r²SCAN+rVV10", "program": "our DFT code", "energy_above_hull_meV_per_atom": 0, "magnetic_order": "none"}, "notes_on_the_results": {"notes": ["The rest of the states lies in shells that aren't named, such as most elements' outer s, or in no orbital, as between the atoms. At the conduction-band bottom it is so large that the named shells are a poor description. Most metals' empty p shells aren't projected on, so their neighbours' counts and shares take in part of that weight."]}, "run_times": {"this_property": ["Our DFT code, r²SCAN+rVV10 single point with density of states (62 atoms, 36 k-points, 7×7×7 k-mesh for the density of states): 1.7 min on 16 vCPUs (AMD EPYC)."]}}